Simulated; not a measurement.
{"subject": "A step of wet etching: the Si–Si bond of Si(SiH₃)₂(OH)–SiH₃, attacked in water by HF, with 4 further water molecules", "context": "The cluster is a free molecule that stands for one site of silicon, with no lattice to hold it. The etchant is met in dilute HF. Clusters and etchants are crossed systematically, so this needn't be a workable etch, and one step's rate isn't a film's etch rate.", "cluster_smiles": "O[Si:1]([SiH3])([SiH3])[SiH3:2]", "etchant_smiles": "[FH:3]", "numbered_atoms": "1 is the centre, 2 leaves it, and 3 or an atom like it attacks. Protons on N, O, S and halogens are free to move, so the names are of the starting forms.", "total_charge": 0, "method": {"search": "A learned potential (OrbMol-v2), with a correction for the solvent that we fitted to DFT, searched at random for the complexes, intermediates and saddles, with protons passing directly or by way of the other molecules. It kept only paths on which the named etchant breaks the named bond, though a water may bind the centre too, and which leave the cluster's other bonds whole. So an attack by another of the molecules, on another bond or on a capping group may be faster. Most of that search ran on a quicker network that we taught to copy the potential, which then refined the lowest. All structures are closed shells, so no path by way of radicals, or of the solid's own electrons and holes, was searched.", "structures_and_vibrations": "B3LYP-D4 in PySCF, in a C-PCM continuum of water with SMD's radii (but at least 2 Å for metals), then converged the lowest candidates, followed each saddle downhill to both its ends by relaxations in short steps, and gave the vibrations, by differences of its forces. Its basis is def2-SVP on H to F, and def2-TZVP on heavier atoms without the main groups' f functions, with diffuse functions on N, chalcogens and halogens. Every structure, vibration and energy here is from DFT or beyond. ", "energies": "Final energies are single points by PySCF, in the def2-TZVPD basis with density fitting, in SMD's continuum of water at 25 °C, with SMD18's radii for Br and I and at least 2 Å for each metal. Elements past Kr have def2's scalar-relativistic core potentials, and there is no other relativity, no spin–orbit coupling and no counterpoise correction. The second continuum is C-PCM, with 1.2 times the van der Waals radii (1.32 Å for H, and at least 2.4 Å for metals) and no surface tensions. The values in a vacuum are on the same structures. There most ions with two or more negative charges don't bind their last electrons, which only the basis holds in. CCSD(T) is a composite estimate of its basis limit in a vacuum, with ωB97M-V's solvation energy added: Hartree–Fock in quadruple zeta, MP2's correlation extrapolated from triple and quadruple zeta (both by PySCF), and Psi4's DLPNO-CCSD(T) less its local MP2 in triple zeta, with its normal cut-offs, but for a tight one on pairs and looser ones on triples. The bases are jun-cc-pV(n+d)Z for H, B to F and Al to Cl, cc-pwCVnZ for the d block, and aug-cc-pwCVnZ less its highest diffuse shell for the heavier p block, with core potentials from Cu on. The d block's outer cores and the heavier p block's d shells are correlated, and other cores are frozen. On 14 small reactions of ours, the local approximation was 0.014 eV (0.6% of their mean size) from canonical CCSD(T) on average, and at most 0.04 eV (3%), and bound every complex a little too weakly.", "charges_and_bond_orders": "Charges, Wiberg's bond orders (both in intrinsic atomic orbitals) and frontier levels are ωB97M-V's in SMD. Atoms are numbered by their lines in that point's own structure, and angles are in degrees.", "free_energies": "A free energy adds to each method's energy the zero-point and thermal terms of a rigid rotor and harmonic oscillator, with Grimme's free-rotor entropy for soft modes, at 1 mol/L. Each state is the lowest arrangement that was found for it, with no symmetry number or entropy of conformers, so values are for one bond. Changes of conformer and of hydrogen bonds, the moves of protons away from an intermediate's centre or within the reactants' and products' complexes, and a metal's uptake of water are all taken to be fast.", "barriers_and_rates": "The barrier is the largest rise in free energy along the path, from the separate reactants, their complex, or any intermediate that is reached before that rise's top. B3LYP-D4, with estimated thermal terms, judges which minima off the path are so reached. But where such a minimum seemed deep enough to raise the barrier, and its way in lay within about 30 kJ/mol of that top, ωB97M-V at 25 °C settles it for all methods. Every method's barrier is along the path that is lowest by ωB97M-V, which needn't be its own lowest. Rates are Eyring's, with no tunnelling or recrossing. The continuum is that of pure water at 25 °C at every temperature, which is a rough stand-in for a hot or concentrated bath, and its own entropy is counted in the energy. Bringing molecules together costs a gas's entropy here, so a barrier from the separate reactants probably grows too fast with temperature, by roughly 15 kJ/mol in 100 K, and these rates give no reliable activation energy."}, "known_errors": "These calculations missed their check against measurements, in every method. On 31 measured rates of molecules in water, ωB97M-V's barriers are 13 kJ/mol (17%) off on average, which is over a hundredfold in rate. It orders 49 of 53 clearly different pairs of molecules' rates rightly, but its differences are about as far off as the measured ones are large. Against 19 etch rates of Si, Ge and their compounds, each taken as one site's barrier, it's 27 kJ/mol (30%) off, and orders only 16 of 21 clear pairs rightly, so it doesn't predict selectivities. Its 22 activation energies are 30 kJ/mol (51%) too low on average. No molecule tested an oxidation, fluoride's attack on Si, or any bond of Si or Ge but Si–O, and nothing tested HfO₂, ZrO₂, a low-k film or any III–V compound but AlN. For Si–Si and Si–H bonds, ωB97M-V's barriers are 4 kJ/mol (5%) off on average against five etch rates of silicon, in baths with no oxidant. In our own tests, three new searches in place of the one, with an earlier and less thorough way of following them up, moved 102 barriers by 4 kJ/mol (6%) on average, 13 of them by over 10, and by at most 26. Converging and vibrating the structures again in a triple-zeta basis on every atom moved 21 smaller cases' barriers by 1.2 kJ/mol (1.4%) on average, and by at most 4. The forces leave out the grid's response. Adding it, on a finer grid, moved 34 structures' free energies by 0.3 kJ/mol on average (0.4% of a typical barrier), and by at most 3.", "separate_reactants": {"about": "The zero of every level is the cluster alone at 1 mol/L, and the etchant together with its waters at 1 mol/L, each in the continuum.", "cluster": {"centre": "Si2", "centre's_charge": 0.52, "centre's_neighbours": [{"atoms": "Si2–Si5", "group": "SiH₃, which leaves", "length_ang": 2.355, "bond_order": 0.95, "charge": 0.36}, {"atoms": "Si2–O1", "group": "OH", "length_ang": 1.682, "bond_order": 0.74, "charge": -0.9, "hydrogen_bonds_accepted": 0, "angle_from_the_leaving_atom": 111}, {"atoms": "Si2–Si3", "group": "SiH₃", "length_ang": 2.348, "bond_order": 0.97, "charge": 0.39, "angle_from_the_leaving_atom": 110}, {"atoms": "Si2–Si4", "group": "SiH₃", "length_ang": 2.355, "bond_order": 0.95, "charge": 0.36, "angle_from_the_leaving_atom": 109}], "highest_filled_eV": -9.275, "lowest_empty_eV": 0.667}, "etchant_with_its_waters": {"molecules": "HF + 4 H₂O", "highest_filled_eV": -11.544, "imaginary_modes_counted_as_real_per_cm": ["13i"]}}, "mechanism": "associative: the centre takes a new group, and the bond breaks afterwards", "lowest_path_found": [{"point": "the reactants' complex", "molecules": "Si₄H₁₀O + HF + 4 H₂O", "free_energy_at_25_C_kJ_per_mol": {"ωB97M-V": 24.4, "PBE0-D3(BJ)": 19.8, "r²SCAN-D4": 18.5, "LC-ωPBE-D3(BJ)": 25.1, "ωB97M-V in C-PCM": 25.9}, "energy_without_thermal_terms_by_ωB97M-V_kJ_per_mol": -36.1, "centre": "Si2", "centre's_charge": 0.5, "centre's_neighbours": [{"atoms": "Si2–Si5", "group": "SiH₃, which leaves", "length_ang": 2.348, "bond_order": 0.97, "charge": 0.39}, {"atoms": "Si2–O1", "group": "OH", "length_ang": 1.676, "bond_order": 0.74, "charge": -0.88, "hydrogen_bonds_accepted": 1, "angle_from_the_leaving_atom": 106}, {"atoms": "Si2–Si3", "group": "SiH₃", "length_ang": 2.354, "bond_order": 0.96, "charge": 0.37, "angle_from_the_leaving_atom": 110}, {"atoms": "Si2–Si4", "group": "SiH₃", "length_ang": 2.356, "bond_order": 0.95, "charge": 0.35, "angle_from_the_leaving_atom": 109}], "imaginary_modes_counted_as_real_per_cm": ["8i"]}, {"point": "saddle 1", "what": "Between the two ends of its descents, Si2–F6 forms.", "unstable_mode_per_cm": "113i", "that_mode_mostly_changes": ["Si2–F6"], "free_energy_at_25_C_kJ_per_mol": {"ωB97M-V": 68.8, "PBE0-D3(BJ)": 71.5, "r²SCAN-D4": 65.5, "LC-ωPBE-D3(BJ)": 72.7, "ωB97M-V in C-PCM": 81.5}, "energy_without_thermal_terms_by_ωB97M-V_kJ_per_mol": 1.1, "centre": "Si2", "centre's_charge": 0.61, "centre's_neighbours": [{"atoms": "Si2–Si5", "group": "SiH₃, which leaves", "length_ang": 2.387, "bond_order": 0.9, "charge": 0.28}, {"atoms": "Si2–O1", "group": "OH", "length_ang": 1.716, "bond_order": 0.67, "charge": -0.84, "hydrogen_bonds_accepted": 1, "angle_from_the_leaving_atom": 96}, {"atoms": "Si2–Si3", "group": "SiH₃", "length_ang": 2.347, "bond_order": 0.94, "charge": 0.35, "angle_from_the_leaving_atom": 102}, {"atoms": "Si2–Si4", "group": "SiH₃", "length_ang": 2.345, "bond_order": 0.95, "charge": 0.38, "angle_from_the_leaving_atom": 102}, {"atoms": "Si2–F6", "group": "F", "length_ang": 2.168, "bond_order": 0.18, "charge": -0.7, "hydrogen_bonds_accepted": 1, "angle_from_the_leaving_atom": 176}]}, {"point": "intermediate 1", "what": "an adduct", "molecules": "Si₄H₁₀OF⁻ + H₃O⁺ + 3 H₂O", "free_energy_at_25_C_kJ_per_mol": {"ωB97M-V": 58.4, "PBE0-D3(BJ)": 63.8, "r²SCAN-D4": 57.1, "LC-ωPBE-D3(BJ)": 62.6, "ωB97M-V in C-PCM": 69.2}, "energy_without_thermal_terms_by_ωB97M-V_kJ_per_mol": -7.7, "centre": "Si2", "centre's_charge": 0.6, "centre's_neighbours": [{"atoms": "Si2–Si5", "group": "SiH₃, which leaves", "length_ang": 2.352, "bond_order": 0.95, "charge": 0.35}, {"atoms": "Si2–O1", "group": "OH", "length_ang": 1.863, "bond_order": 0.46, "charge": -0.86, "hydrogen_bonds_accepted": 2, "angle_from_the_leaving_atom": 95}, {"atoms": "Si2–Si3", "group": "SiH₃", "length_ang": 2.352, "bond_order": 0.95, "charge": 0.36, "angle_from_the_leaving_atom": 120}, {"atoms": "Si2–Si4", "group": "SiH₃", "length_ang": 2.351, "bond_order": 0.95, "charge": 0.36, "angle_from_the_leaving_atom": 120}, {"atoms": "Si2–F6", "group": "F", "length_ang": 1.856, "bond_order": 0.35, "charge": -0.69, "hydrogen_bonds_accepted": 0, "angle_from_the_leaving_atom": 86}], "imaginary_modes_counted_as_real_per_cm": ["36i"]}, {"point": "saddle 2", "what": "Between the two ends of its descents, Si2–Si5 breaks.", "unstable_mode_per_cm": "122i", "that_mode_mostly_changes": ["Si2–Si5"], "free_energy_at_25_C_kJ_per_mol": {"ωB97M-V": 90.2, "PBE0-D3(BJ)": 94.5, "r²SCAN-D4": 90.7, "LC-ωPBE-D3(BJ)": 109.8, "ωB97M-V in C-PCM": 103.9}, "energy_without_thermal_terms_by_ωB97M-V_kJ_per_mol": 23.6, "centre": "Si2", "centre's_charge": 1.07, "centre's_neighbours": [{"atoms": "Si2–Si5", "group": "SiH₃, which leaves", "length_ang": 3.478, "bond_order": 0.15, "charge": -0.24}, {"atoms": "Si2–O1", "group": "OH", "length_ang": 1.665, "bond_order": 0.74, "charge": -0.88, "hydrogen_bonds_accepted": 1, "angle_from_the_leaving_atom": 94}, {"atoms": "Si2–Si3", "group": "SiH₃", "length_ang": 2.349, "bond_order": 0.94, "charge": 0.33, "angle_from_the_leaving_atom": 72}, {"atoms": "Si2–Si4", "group": "SiH₃", "length_ang": 2.35, "bond_order": 0.93, "charge": 0.32, "angle_from_the_leaving_atom": 70}, {"atoms": "Si2–F6", "group": "F", "length_ang": 1.663, "bond_order": 0.55, "charge": -0.61, "hydrogen_bonds_accepted": 0, "angle_from_the_leaving_atom": 168}]}, {"point": "intermediate 2", "what": "an intermediate with the bond broken and a new group on the centre", "molecules": "Si₃H₇OF + SiH₃⁻ + H₃O⁺ + 3 H₂O", "free_energy_at_25_C_kJ_per_mol": {"ωB97M-V": 80.8, "PBE0-D3(BJ)": 83.6, "r²SCAN-D4": 74.6, "LC-ωPBE-D3(BJ)": 99.2, "ωB97M-V in C-PCM": 90.8}, "energy_without_thermal_terms_by_ωB97M-V_kJ_per_mol": 27.4, "centre": "Si2", "centre's_charge": 1.07, "centre's_neighbours": [{"atoms": "Si2–Si5", "group": "SiH₃, which leaves", "length_ang": 4.149, "bond_order": 0, "charge": -0.23}, {"atoms": "Si2–O1", "group": "OH", "length_ang": 1.643, "bond_order": 0.81, "charge": -0.88, "hydrogen_bonds_accepted": 1, "angle_from_the_leaving_atom": 46}, {"atoms": "Si2–Si3", "group": "SiH₃", "length_ang": 2.358, "bond_order": 0.94, "charge": 0.34, "angle_from_the_leaving_atom": 70}, {"atoms": "Si2–Si4", "group": "SiH₃", "length_ang": 2.35, "bond_order": 0.95, "charge": 0.36, "angle_from_the_leaving_atom": 147}, {"atoms": "Si2–F6", "group": "F", "length_ang": 1.657, "bond_order": 0.57, "charge": -0.58, "hydrogen_bonds_accepted": 1, "angle_from_the_leaving_atom": 103}], "imaginary_modes_counted_as_real_per_cm": ["24i"]}, {"point": "saddle 3", "what": "Between the two ends of its descents, H11 moves from O1 to Si5.", "unstable_mode_per_cm": "945i", "that_mode_mostly_changes": ["O1–H11", "Si5–H11"], "free_energy_at_25_C_kJ_per_mol": {"ωB97M-V": 83.1, "PBE0-D3(BJ)": 83.4, "r²SCAN-D4": 68.9, "LC-ωPBE-D3(BJ)": 98.5, "ωB97M-V in C-PCM": 93.7}, "energy_without_thermal_terms_by_ωB97M-V_kJ_per_mol": 36.3, "centre": "Si2", "centre's_charge": 1.07, "centre's_neighbours": [{"atoms": "Si2–Si5", "group": "SiH₃, which leaves", "length_ang": 4.042, "bond_order": 0, "charge": -0.07}, {"atoms": "Si2–O1", "group": "OH", "length_ang": 1.625, "bond_order": 0.87, "charge": -0.93, "hydrogen_bonds_accepted": 1, "angle_from_the_leaving_atom": 44}, {"atoms": "Si2–Si3", "group": "SiH₃", "length_ang": 2.361, "bond_order": 0.93, "charge": 0.32, "angle_from_the_leaving_atom": 72}, {"atoms": "Si2–Si4", "group": "SiH₃", "length_ang": 2.353, "bond_order": 0.94, "charge": 0.34, "angle_from_the_leaving_atom": 147}, {"atoms": "Si2–F6", "group": "F", "length_ang": 1.665, "bond_order": 0.55, "charge": -0.58, "hydrogen_bonds_accepted": 1, "angle_from_the_leaving_atom": 103}], "other_changing_bonds": [{"atoms": "O1–H11", "length_ang": 1.173, "bond_order": 0.45}, {"atoms": "Si5–H11", "length_ang": 1.916, "bond_order": 0.46}]}, {"point": "the products' complex", "molecules": "Si₃H₇OF + SiH₄ + 4 H₂O", "free_energy_at_25_C_kJ_per_mol": {"ωB97M-V": -82.7, "PBE0-D3(BJ)": -58.0, "r²SCAN-D4": -70.8, "LC-ωPBE-D3(BJ)": -68.0, "ωB97M-V in C-PCM": -80.9}, "energy_without_thermal_terms_by_ωB97M-V_kJ_per_mol": -133.4, "centre": "Si2", "centre's_charge": 1.11, "centre's_neighbours": [{"atoms": "Si2–Si5", "group": "SiH₄, which leaves", "length_ang": 4.175, "bond_order": 0, "charge": 0.57}, {"atoms": "Si2–O1", "group": "OH", "length_ang": 1.639, "bond_order": 0.8, "charge": -0.89, "hydrogen_bonds_accepted": 1}, {"atoms": "Si2–Si3", "group": "SiH₃", "length_ang": 2.354, "bond_order": 0.95, "charge": 0.34}, {"atoms": "Si2–Si4", "group": "SiH₃", "length_ang": 2.361, "bond_order": 0.93, "charge": 0.32}, {"atoms": "Si2–F6", "group": "F", "length_ang": 1.645, "bond_order": 0.59, "charge": -0.59, "hydrogen_bonds_accepted": 0}]}], "barrier": {"at_25_C_kJ_per_mol": {"ωB97M-V": 90.2, "PBE0-D3(BJ)": 94.5, "r²SCAN-D4": 90.7, "LC-ωPBE-D3(BJ)": 109.8, "ωB97M-V in C-PCM": 103.9}, "range_over_the_methods_kJ_per_mol": 19.6, "that_range_as_percent_of_ωB97M-V's_barrier": 22, "by_ωB97M-V_it_runs": "from the separate reactants to saddle 2", "its_parts_by_ωB97M-V_kJ_per_mol": {"energy_in_a_vacuum": 56.9, "the_continuum": -33.3, "zero_point_energy": 8.8, "thermal_enthalpy": -2.1, "minus_T_times_entropy": 59.9}, "the_same_rise_by_the_structures'_B3LYP-D4_kJ_per_mol": 111.2}, "rates": [{"celsius": 25, "barrier_by_ωB97M-V_kJ_per_mol": 90.2, "log10_of_the_rate_per_second_with_1_mol_per_L_of_etchant": {"ωB97M-V": -3.0, "PBE0-D3(BJ)": -3.8, "r²SCAN-D4": -3.1, "LC-ωPBE-D3(BJ)": -6.4, "ωB97M-V in C-PCM": -5.4}, "log10_of_the_dilute_rate_constant_from_the_separate_reactants_by_ωB97M-V_L_per_mol_s": -3.0}, {"celsius": 80, "barrier_by_ωB97M-V_kJ_per_mol": 101.3, "log10_of_the_rate_per_second_with_1_mol_per_L_of_etchant": {"ωB97M-V": -2.1, "PBE0-D3(BJ)": -2.7, "r²SCAN-D4": -2.2, "LC-ωPBE-D3(BJ)": -5.0, "ωB97M-V in C-PCM": -4.1}}], "another_path": {"mechanism": "associative: the centre takes a new group, and the bond breaks afterwards", "points": ["the reactants' complex", "saddle 1", "intermediate 1", {"point": "saddle 4", "what": "Between the two ends of its descents, Si2–Si5 breaks and H21 moves from O10 to Si5.", "unstable_mode_per_cm": "109i", "that_mode_mostly_changes": ["Si5–H21", "Si2–Si5"], "free_energy_at_25_C_kJ_per_mol": {"ωB97M-V": 93.0, "PBE0-D3(BJ)": 96.2, "r²SCAN-D4": 90.9, "LC-ωPBE-D3(BJ)": 110.0, "ωB97M-V in C-PCM": 106.3}, "energy_without_thermal_terms_by_ωB97M-V_kJ_per_mol": 24.1, "centre": "Si2", "centre's_charge": 1.03, "centre's_neighbours": [{"atoms": "Si2–Si5", "group": "SiH₃, which leaves", "length_ang": 3.231, "bond_order": 0.23, "charge": -0.22}, {"atoms": "Si2–O1", "group": "OH", "length_ang": 1.668, "bond_order": 0.73, "charge": -0.88, "hydrogen_bonds_accepted": 1, "angle_from_the_leaving_atom": 90}, {"atoms": "Si2–Si3", "group": "SiH₃", "length_ang": 2.352, "bond_order": 0.94, "charge": 0.33, "angle_from_the_leaving_atom": 75}, {"atoms": "Si2–Si4", "group": "SiH₃", "length_ang": 2.343, "bond_order": 0.94, "charge": 0.32, "angle_from_the_leaving_atom": 75}, {"atoms": "Si2–F6", "group": "F", "length_ang": 1.675, "bond_order": 0.52, "charge": -0.62, "hydrogen_bonds_accepted": 0, "angle_from_the_leaving_atom": 174}], "other_changing_bonds": [{"atoms": "Si5–H21", "length_ang": 2.474, "bond_order": 0.07}]}, "the products' complex"], "barrier_at_25_C_kJ_per_mol": {"ωB97M-V": 93.0, "PBE0-D3(BJ)": 96.2, "r²SCAN-D4": 90.9, "LC-ωPBE-D3(BJ)": 110.0, "ωB97M-V in C-PCM": 106.3}}, "net_reaction": {"about": "That bond's reaction with the neutral reagent, between separate molecules in the continuum with no explicit water, each at 1 mol/L but for water, which is pure. Against eight measured equilibria, ωB97M-V's net reactions are 28 kJ/mol (109%) too favourable for the four in which HF replaces a borate's OH, and 6 (47%) off on average for the rest. Against the NBS tables (Wagman et al., J. Phys. Chem. Ref. Data 11, Suppl. 2, 1982), ωB97M-V in SMD hydrates a lone HF 14 kJ/mol (43%) too weakly, and a water 4 kJ/mol (16%) too strongly, which by itself makes the side with HF too high.", "smiles": "F + O[Si]([SiH3])([SiH3])[SiH3] >> O[Si](F)([SiH3])[SiH3] + [SiH4]", "free_energy_at_25_C_kJ_per_mol": {"ωB97M-V": -133.3, "PBE0-D3(BJ)": -108.3, "r²SCAN-D4": -126.1, "LC-ωPBE-D3(BJ)": -116.9, "CCSD(T)": -126.3, "ωB97M-V in C-PCM": -134.7}, "energy_without_thermal_terms_by_ωB97M-V_kJ_per_mol": -126.2}, "other_saddles_or_held_points": {"about": "These are the structures' own B3LYP-D4 energies, with no thermal terms, above the reactants' complex. None is on the paths above.", "list": [{"between": ["the reactants' complex", "an adduct"], "is_a_saddle": true, "energy_kJ_per_mol": 62.1, "changing_bonds_ang": ["Si–F 2.11", "F–H 1.80"]}, {"between": ["intermediate 2", "an adduct"], "is_a_saddle": false, "energy_kJ_per_mol": 91.6, "changing_bonds_ang": ["Si–Si 3.82"]}]}, "starts_in_the_search": 8184, "series": ["Si–SiH₃, with OH or SiH₃ on the centre, in which what changes is the number of SiH₃ groups on the centre", "Si(OH)–SiH₃, with SiH₃ or GeH₃ on the centre, in which what changes is the number of GeH₃ groups on the centre", "M(OH) with three M′H₃ groups, one of which leaves, in which what changes is the elements M and M′", "Si(SiH₃)(OH)R–SiH₃, in which what changes is the group R on the centre", "Si(SiH₃)₂(OH)–SiH₃ with each etchant"], "structures_ang": {"the separate cluster": ["O 1.769 0.957 -0.796", "Si 0.400 0.199 -0.180", "Si 0.738 -2.098 -0.523", "Si 0.139 0.630 2.121", "Si -1.545 0.896 -1.312", "H 1.812 1.925 -0.749", "H 1.955 -2.570 0.191", "H -0.440 -2.839 0.001", "H 0.890 -2.403 -1.970", "H 1.317 0.153 2.893", "H -0.026 2.088 2.373", "H -1.073 -0.075 2.619", "H -1.761 2.358 -1.143", "H -2.724 0.178 -0.758", "H -1.449 0.602 -2.767"], "the reactants' complex": ["O -0.576 0.406 -0.785", "Si -0.365 -1.205 -1.192", "Si -2.425 -2.346 -1.173", "Si 1.116 -2.280 0.291", "Si 0.553 -1.226 -3.353", "F 2.690 1.493 1.319", "O -0.633 3.738 0.863", "O -1.354 1.179 1.641", "O 0.837 0.563 3.097", "O 1.300 2.339 -0.423", "H -0.955 0.623 0.112", "H -3.038 -2.303 0.182", "H -3.382 -1.739 -2.137", "H -2.212 -3.770 -1.549", "H 0.587 -2.271 1.682", "H 2.446 -1.614 0.296", "H 1.297 -3.695 -0.132", "H 0.773 -2.634 -3.777", "H -0.362 -0.573 -4.328", "H 1.857 -0.512 -3.379", "H 2.086 1.868 0.539", "H -1.007 2.909 1.244", "H -0.356 4.267 1.627", "H -2.172 0.866 2.057", "H 1.562 0.841 2.495", "H -0.608 0.899 2.237", "H 0.959 -0.391 3.216", "H 0.673 2.974 0.019", "H 0.707 1.592 -0.692"], "saddle 1": ["O -0.320 -0.359 -1.505", "Si -0.550 -1.272 -0.071", "Si 0.395 -0.414 1.898", "Si -0.598 -3.608 -0.279", "Si -2.865 -0.758 0.202", "F 1.540 -1.696 -0.462", "O -0.138 2.219 -1.273", "O 2.333 2.516 -0.851", "O -1.411 2.903 0.875", "O 3.383 0.063 -0.850", "H 0.553 -0.563 -1.882", "H 1.249 0.762 1.579", "H -0.635 0.047 2.874", "H 1.242 -1.416 2.602", "H -1.954 -4.182 -0.034", "H -0.206 -3.997 -1.662", "H 0.333 -4.275 0.671", "H -3.393 -1.468 1.406", "H -3.733 -1.176 -0.941", "H -3.178 0.690 0.427", "H 4.054 -0.060 -0.161", "H -0.651 2.504 -0.439", "H -0.270 1.215 -1.383", "H 2.483 2.902 0.026", "H 0.881 2.361 -1.084", "H -1.803 3.790 0.826", "H 2.684 -0.630 -0.669", "H 2.743 1.602 -0.813", "H -2.167 2.299 0.976"], "intermediate 1": ["O -0.837 0.716 -0.522", "Si -1.697 -0.766 0.209", "Si -3.047 0.482 1.675", "Si 0.316 -1.683 1.004", "Si -2.589 -1.511 -1.837", "F -2.474 -2.275 0.960", "O 0.838 2.134 0.976", "O 4.374 -0.060 0.465", "O 1.176 0.409 -2.235", "O 2.743 1.631 -0.639", "H -1.442 1.341 -0.951", "H -2.989 1.957 1.453", "H -4.483 0.086 1.577", "H -2.648 0.248 3.094", "H 0.249 -1.870 2.483", "H 0.533 -3.038 0.421", "H 1.552 -0.897 0.730", "H -2.416 -0.552 -2.967", "H -4.049 -1.797 -1.731", "H -1.945 -2.790 -2.261", "H 3.389 0.984 -0.195", "H 0.132 1.641 0.460", "H 2.034 1.902 0.066", "H 3.841 -0.716 0.944", "H 0.555 3.061 0.994", "H 0.371 0.458 -1.639", "H 2.198 1.100 -1.341", "H 4.945 0.342 1.140", "H 1.372 -0.536 -2.333"], "saddle 2": ["O 0.334 1.717 -0.852", "Si 1.010 1.686 0.670", "Si -0.385 2.601 2.323", "Si 2.251 -0.265 1.091", "Si -1.077 -0.854 1.805", "F 2.186 2.836 0.430", "O -0.745 -1.281 -2.581", "O -2.066 0.450 -1.131", "O 1.340 0.157 -2.857", "O -0.157 -3.201 -0.982", "H -0.587 1.391 -0.976", "H -0.003 4.026 2.572", "H -0.237 1.878 3.610", "H -1.811 2.598 1.909", "H 3.714 0.029 1.006", "H 1.991 -0.795 2.455", "H 1.959 -1.321 0.089", "H -0.601 -2.276 1.508", "H -0.836 -0.876 3.300", "H -2.571 -1.170 1.829", "H -0.289 -2.878 -0.066", "H -1.352 -0.658 -2.067", "H 1.391 0.627 -3.705", "H -2.973 0.770 -1.265", "H -0.500 -2.054 -1.948", "H 1.102 0.841 -2.184", "H 0.790 -3.410 -1.036", "H -1.996 0.170 -0.188", "H 0.118 -0.738 -2.760"], "intermediate 2": ["O -0.664 -0.182 0.686", "Si 0.534 0.829 1.176", "Si 2.041 -0.230 2.649", "Si -0.481 2.822 1.898", "Si 0.190 -3.288 0.794", "F 1.433 1.239 -0.154", "O 0.524 2.340 -2.606", "O -0.990 0.274 -2.929", "O 0.572 -1.617 -2.184", "O -2.666 0.477 -1.015", "H -0.419 -1.181 0.587", "H 3.009 0.778 3.158", "H 1.290 -0.793 3.799", "H 2.791 -1.313 1.965", "H -1.308 2.548 3.102", "H 0.553 3.832 2.239", "H -1.350 3.358 0.817", "H -0.801 -4.417 0.569", "H 1.464 -4.005 0.383", "H 0.342 -3.404 2.301", "H 0.934 2.145 -1.742", "H -2.035 0.219 -0.297", "H 0.026 3.162 -2.471", "H -0.388 -0.511 -2.647", "H -1.728 0.346 -2.212", "H 0.535 -2.408 -2.745", "H 0.372 -1.939 -1.267", "H -3.364 -0.198 -1.007", "H -0.418 1.117 -2.845"], "saddle 3": ["O -0.656 0.445 0.546", "Si 0.918 0.623 0.905", "Si 1.462 -0.287 3.015", "Si 1.566 2.855 0.535", "Si -2.035 -1.938 1.934", "F 1.819 -0.268 -0.175", "O 1.828 0.249 -2.950", "O -0.698 -0.275 -3.049", "O -1.012 -2.310 -1.484", "O -1.750 1.536 -1.618", "H -1.203 -0.492 0.990", "H 0.609 0.330 4.064", "H 1.267 -1.760 3.037", "H 2.886 0.005 3.336", "H 3.018 3.042 0.798", "H 1.285 3.236 -0.876", "H 0.800 3.754 1.437", "H -1.947 -1.691 3.422", "H -3.518 -2.182 1.767", "H -1.500 -3.350 1.850", "H 2.017 0.120 -2.002", "H -1.417 1.183 -0.744", "H 2.028 1.183 -3.124", "H -0.800 -1.103 -2.458", "H -1.173 0.490 -2.532", "H -1.152 -1.971 -0.576", "H -0.222 -2.871 -1.419", "H -2.717 1.492 -1.573", "H 0.299 -0.045 -3.057"], "the products' complex": ["O -0.590 0.894 0.127", "Si -1.732 0.815 1.301", "Si -0.667 1.132 3.376", "Si -3.104 -1.093 1.074", "Si 0.883 -2.243 0.189", "F -2.736 2.103 1.109", "O 2.027 1.637 0.439", "O 1.303 -0.255 -3.480", "O 3.187 0.999 -1.956", "O -1.100 0.164 -2.317", "H 0.636 -1.708 1.548", "H -1.688 1.155 4.456", "H 0.289 0.027 3.639", "H 0.066 2.426 3.376", "H -2.413 -2.281 1.636", "H -3.407 -1.340 -0.361", "H -4.377 -0.885 1.811", "H 1.423 -3.622 0.301", "H -0.390 -2.284 -0.569", "H 1.864 -1.391 -0.520", "H 1.084 1.365 0.342", "H 2.785 1.253 -1.086", "H -1.552 -0.694 -2.298", "H 1.996 0.225 -2.956", "H 2.386 1.046 1.118", "H 1.345 0.128 -4.369", "H -0.794 0.605 -0.822", "H -0.230 -0.008 -2.769", "H 3.505 1.830 -2.340"], "saddle 4": ["O 0.700 1.414 -0.531", "Si 0.973 1.288 1.109", "Si -0.753 2.129 2.468", "Si 2.177 -0.571 1.872", "Si -1.200 -1.098 1.261", "F 2.123 2.501 1.216", "O -1.795 0.880 -1.539", "O -1.237 -1.314 -3.050", "O 2.345 -0.111 -2.032", "O 0.655 -1.911 -1.504", "H -0.198 1.200 -0.885", "H -2.108 1.935 1.891", "H -0.562 3.594 2.675", "H -0.705 1.477 3.803", "H 3.568 -0.193 2.279", "H 1.518 -1.140 3.077", "H 2.312 -1.633 0.843", "H -1.600 -1.065 2.719", "H -2.529 -0.671 0.645", "H -1.329 -2.595 1.024", "H 0.331 -1.637 -0.606", "H -0.144 -1.731 -2.160", "H 2.365 0.121 -2.974", "H -1.979 -1.939 -3.037", "H -2.294 1.654 -1.846", "H 1.400 -1.221 -1.759", "H 1.828 0.606 -1.583", "H -1.565 -0.495 -2.600", "H -2.296 0.526 -0.780"]}, "run_times": ["search by a learned potential (OrbMol-v2) plus a model of solvation (29 atoms): 1,024 s on 32 vCPUs (AMD EPYC).", "convergence of saddles, with the descents to their ends, by B3LYP-D4 in C-PCM water, in PySCF, 6 runs (29 atoms): 564 to 1,092 s each on 8 vCPUs (AMD EPYC).", "relaxation of the lowest candidates by B3LYP-D4 in C-PCM water, in PySCF, 4 runs (29 atoms): 369 to 1,003 s each on 8 vCPUs (AMD EPYC).", "vibrations by B3LYP-D4 in C-PCM water, in PySCF, 8 runs (29 atoms): 386 to 711 s each on 32 vCPUs (AMD EPYC, Intel Xeon).", "def2-TZVPD single points in PySCF, in four functionals in SMD water, and in ωB97M-V also in C-PCM and a vacuum, 14 runs (2 to 29 atoms): 11 to 1,390 s each on 4 vCPUs (AMD EPYC, Intel Xeon).", "search by a learned potential (OrbMol-v2) plus a model of solvation, 3 runs (12 to 15 atoms): 21 to 386 s each on 16 vCPUs (AMD EPYC, Intel Xeon).", "relaxation of the lowest candidates by B3LYP-D4 in C-PCM water, in PySCF, 5 runs (2 to 15 atoms): 12 to 144 s each on 4 vCPUs (AMD EPYC).", "vibrations by B3LYP-D4 in C-PCM water, in PySCF (15 atoms): 125 s on 16 vCPUs (AMD EPYC).", "vibrations by B3LYP-D4 in C-PCM water, in PySCF, 4 runs (2 to 14 atoms): 7 to 233 s each on 4 vCPUs (AMD EPYC).", "search by a learned potential (OrbMol-v2) plus a model of solvation, 2 runs (2 to 5 atoms): 11 to 16 s each on 4 vCPUs (AMD EPYC)."]}